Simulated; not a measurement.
{"formula": "Sr12Zn2Co6O25", "space_group": "C2/m", "property": "orbital make-up of the electronic states", "method": {"name": "r²SCAN+U (U = 2.3 eV on Co), with Löwdin's projections of the states", "program": "our DFT code", "known_error": "In our tests on eleven compounds of Cr to Ni, VASP's U, which acts on other orbitals than our DFT code's, gave the d states 1 to 9 points more of the valence edge, in one made the lowest empty state another band's, and moved the d states' centre up by up to 0.4 eV and the anion's p down by up to 0.6 in the five where those were compared, while another choice of orbitals often changes a share by 10 to 60% of itself."}, "notes": ["Our DFT code projects the states on free atoms' orbitals, made orthogonal by Löwdin's method, and our own script averages over energy, so counts and shares are approximate.", "A shell's centre is the mean energy of the middle 80% of its filled states, over all its element's atoms, and its marks are the means around their 10% and 90% points. Its count includes its share of the bonds, so a formally empty shell has one too.", "What a shell has below the lowest energy that is counted, as in the 2s bands of N, O and F, is left out, so its count can be short.", "In our tests against measurement (in arXiv:1505.05245 and arXiv:2007.11150), r²SCAN put the d states of Zn and Cd 1.6 to 3.2 eV too high.", "Energies are from the valence-band top, and states are counted down to −12 eV, or −17 for Zn 3d. A shell may have gaps between its marks, so its centre is a mean and needn't be a level. Weight in a distant band can pull a mark far out, and the centre too.", "The U lowers the filled states of the shell that it acts on and raises the empty ones, so these figures depend on its size.", "The shares of the highest filled and the lowest empty state are means over any states that are degenerate with them. Those within 0.3 eV can differ, since a flatter band nearby can outweigh that state.", "The rest of the states lies in shells that aren't named, such as most elements' outer s, or in no orbital, as between the atoms. Most metals' empty p shells aren't projected on, so their neighbours' counts and shares take in part of that weight.", "The empty d shell of Sr is projected on for the shares, and not for the counts.", "The d shell of Sr is wide enough to take in part of the neighbours' states, so its weight in the filled states can be too high.", "The remaining notes are on the crystal's structure and ground state.", "In our tests on oxides, the gap in r²SCAN with a U missed measured ones by 0.5 eV on average, and was about as often too wide as too narrow.", "r²SCAN+U can choose the wrong magnetic order, or give one to a crystal that really has none."], "caution": "The crystal's structure or ground state is in some doubt; see the notes after the results.", "values": {"filled_shells": {"Zn 3d": {"electrons_per_atom": 9.9, "centre_eV": -5.26, "lower_mark_eV": -5.9, "upper_mark_eV": -3.1}, "Co 3d": {"electrons_per_atom": 6.8, "centre_eV": -4.69, "lower_mark_eV": -6.6, "upper_mark_eV": -1.1}, "O 2p": {"electrons_per_atom": 5.2, "centre_eV": -2.15, "lower_mark_eV": -4.9, "upper_mark_eV": -0.6}}, "shares_within_0.3_eV_of_the_valence_band_top_percent": {"O 2p": 74, "Co 3d": 21, "Sr 4d": 2, "Zn 3d": 1, "the rest": 2}, "shares_within_0.3_eV_of_the_conduction_band_bottom_percent": {"O 2p": 56, "Co 3d": 32, "Sr 4d": 2, "Zn 3d": 1, "the rest": 9}, "shares_of_the_highest_filled_state_percent": {"O 2p": 83, "Co 3d": 14, "Sr 4d": 1, "the rest": 2}, "shares_of_the_lowest_empty_state_percent": {"O 2p": 54, "Co 3d": 31, "Sr 4d": 3, "the rest": 12}}, "structure": {"cell": {"a": 10.941, "b": 10.942, "c": 10.344, "beta": 105.55}, "sites": [["Sr", "4g", 0, 0.241, 0], ["Sr", "4i", 0.1624, 0, 0.6387], ["Sr", "4i", 0.2408, 0, -0.001], ["Sr", "4i", 0.3436, 0, 0.3609], ["Sr", "8j", 0.0904, 0.2528, 0.3589], ["Zn", "4i", 0.4481, 0, 0.7989], ["Co", "4i", 0.0502, 0, 0.1945], ["Co", "8j", 0.1976, 0.2506, 0.7957], ["O", "2a", 0, 0, 0], ["O", "4i", 0.0949, 0, 0.3798], ["O", "4i", 0.4005, 0, 0.6044], ["O", "8j", 0.0844, 0.1301, 0.8165], ["O", "8j", 0.0904, 0.368, 0.8363], ["O", "8j", 0.1531, 0.2459, 0.6062], ["O", "8j", 0.1729, 0.3688, 0.1652], ["O", "8j", 0.1768, 0.1309, 0.1842]], "relaxed_in": "r²SCAN+U (U = 2.3 eV on Co)", "starting_structure": "a calculated one from the Materials Project"}, "ground_state": {"method": "r²SCAN+U", "program": "our DFT code", "energy_above_hull_meV_per_atom": 27, "magnetic_order": "antiferromagnetic"}, "notes_on_the_results": {"notes": ["The remaining notes are on the crystal's structure and ground state.", "The electrons with a U may settle in several states, and this is the lowest that a search found in this cell."]}, "run_times": {"this_property": ["Our DFT code, r²SCAN+U single point with density of states, 2 runs (45 atoms, 48 k-points, 384-point k-mesh for the density of states, spin-polarised): 24 to 35 min each on 16 vCPUs (Intel Xeon).", "Of these, the runs added for the analysis of the shells (methods run: r²SCAN+U) used 9.3 vCPU-hours.", "Of these, the runs added for the analysis of the band edges (methods run: r²SCAN+U) used 6.4 vCPU-hours.", "A calculation may also rest on runs that weren't added for it."]}}